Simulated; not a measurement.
{"what": "the O 1s and Si 2p XPS lines at a defect", "defect": "interstitial H", "place": "0.4 Å into the amorphous SiO₂ from interface 2, amorphous HfO₂ over amorphous SiO₂", "stack": "amorphous HfO₂ on amorphous SiO₂", "series": ["XPS lines: interstitial H in a stack of amorphous HfO₂ on amorphous SiO₂, by its depth at interface 2, amorphous HfO₂ over amorphous SiO₂"], "model": "The clean cell has 225 atoms and is 11.0 × 11.0 Å in the plane. It repeats 12 Å of amorphous HfO₂ and 12 Å of amorphous SiO₂, with no vacuum. The periodic stack has 12 Å of amorphous HfO₂ and 12 Å of amorphous SiO₂, with two abrupt interfaces and no hydrogen. Both glasses were melted and quenched together, with walls to keep their cations from mixing, on the learned potential NEP89, and then annealed on the learned potential PET-MAD, while a restraint kept the layers from polarising along the normal. This one was chosen from 12 that r²SCAN relaxed, by their energies, gaps, built-in fields and odd coordinations. r²SCAN aged it by keeping whichever of 441 local disturbances lowered it, and relaxed its atoms and its period at a fixed area. It is one model of many possible local structures.", "method": "XPS binding energies by ΔSCF in VASP 6.6.1, with plane waves to 420 eV and PAW potentials, in the screened hybrid HSE06, the meta-GGA r²SCAN and the GGA PBEsol, each self-consistent. A binding energy is the total energy with one core electron taken from one atom, less the ground state's, with the atoms held. The valence electrons relax about the hole. The hole is spherical and has no spin, and the other core electrons are frozen, so there are no multiplets, spin–orbit splittings, satellites or widths. The structures were relaxed beforehand in our DFT code's HSE06. The runs have the one k-point (¼, ¼, ¼). The electron leaves the cell, and the hole's periodic images are removed by this study's own solution of Komsa and Pasquarello's model, with the layers' calculated optical permittivities. That leaves a lone hole at its nearest interface, with the thick layer on each side going on for ever, and with any layer of under 8.5 Å between them as it is. No layer has free carriers. The defect has the lowest form that a search found near its site, from starts that were built by rule or proposed by learned potentials. It's named as it was built, and its bonds show what it became. Only a few of the added and near atoms have a hole. Most near ones were picked for a bond to an added atom or for the largest change of their potential in our DFT code, so they aren't typical. Each charge has the spin that a search for lower electronic states found in our DFT code, and keeps it with the hole. Of the charges that stayed at the defect, those given are up to three that HSE06 has lowest as the Fermi level crosses the gap of amorphous HfO₂, with the one at its top, and the neutral one of a bare O vacancy. None under −4 was tried, and those over +4 only for some impurities and added protons. The defect's own images are removed by that model too, with static permittivities, and its cell is lined up with the clean stack at the far atoms. The PAW files are H, Hf_sv_GW, O and Si_GW. VASP's warning from BRMIX comes once, as a charged cell's run starts from neutral atoms' densities, and is harmless there. Where mixing didn't settle, a run went on by direct minimisation, and any error from FEXCP is that first try's.", "known_errors": "Against measurements, this study's HSE06 values (r²SCAN's at metals) were off on average by 0.32 eV (28.4%) in 55 shifts of atoms at interfaces or defects (with the right sign in 50 of the 51 of 0.3 eV or more), 0.33 eV (12.1%) in 16 shifts between layers (with the right sign in 16 of the 16 of 0.3 eV or more) and 0.42 eV (42% of a typical shift of 1 eV) in 38 lines counted from another element's or from a metal's Fermi level. Our marks are 25% with nine right signs in ten for each of the first two groups, and 0.5 eV for the third. By those, the first misses. Without GeO₂'s values, whose miss led us to change Ge's PAW file, the first group was 0.29 eV (26.6%) off, and the first misses. 49 more measured values have no calculated one. A measured peak's assignment to a bonding is itself often inferred, and some were measured on another shell, as Ga's and Ge's 3d. Of the shifts in the first two groups, O's 12 were 0.50 eV (32.1%) off; Si's 36 were 0.20 eV (10.8%) off. As a test of the frozen core, HSE06's shifts between gas molecules were set against all-electron ΔSCF in PySCF: O 1s was, on average over 15 shifts, 0.02 eV (1%) off; Si 2p was, on average over 5 shifts, 0.26 eV (12%) too large. In r²SCAN, a cell of twice the area moved six shifts in three clean stacks by up to 0.04 eV (4% of a shift of 1 eV), and a 4 × 4 mesh of k-points by up to 0.01. A shift between two layers includes this model's interface dipole. Its error can only be judged from the band offsets, which have the functional's own error too. In our DFT code's HSE06 its barrier for holes from amorphous HfO₂ into amorphous SiO₂, as a mean over its interfaces, is 0.37 eV (36%) under the median of 2 laboratories' measurements. Over this study's defects the size checks average 0.02, 0.03 and 0.07 eV at charges 0, ±1 and ±2 (about 9, 3 and 6% of the initial-state changes), though far-reaching forms have none. At ±3 and ±4, where few have one, the correction for the defect's images averages 0.4 eV (25%). No higher charge has one, so those are the least sure. ", "conventions": "A shift is positive where the binding energy is higher, and counts from a layer's mean line in the clean stack: O 1s from that of the amorphous HfO₂ and Si 2p from that of the amorphous SiO₂. A mean line is that of the layer's regular inner atoms, with their mean initial state and the mean screening of up to three of them. A shift's initial-state part is that of the core's Kohn–Sham level in the ground state, and its final-state part is the rest, which comes from how the hole is screened. Each binding energy is calculated as a difference from the same line in a gas, and put on an absolute scale by the measured O 1s at 539.9 eV in H₂O (as given in Huang, J. Chem. Theory Comput., 20, 7990, 2024) and Si 2p at 107.3 eV in SiH₄ (as given in Ozaki, arXiv:1607.05544, 2016). A shift uses no measured value. The valence edge of amorphous HfO₂ is its bulk's, at the layer's middle in the clean stack, in each functional's own bands, and a crystal's includes spin–orbit coupling. Its distance from this cell's last filled level is our DFT code's, with r²SCAN's for PBEsol. A measurement from the Fermi level is higher by that level's height over the edge. An IAO charge is an atom's charge in our DFT code's intrinsic atomic orbitals, in HSE06, without the hole. Atoms keep their numbers in the clean stack. A depth counts from the plane that divides two layers, which an interface's own atoms can lie on either side of. Interface 1 is amorphous HfO₂ under amorphous SiO₂. Interface 2 is amorphous HfO₂ over amorphous SiO₂. Added atoms follow the last. A change is an atom's binding energy with the defect, less its own in the clean stack. Places in Å count from the defect's centre, with z across the layers. A size check is what a cell of twice the area, relaxed again, would add to a line's initial-state part, going by the potential at that atom in our DFT code's HSE06. The values don't include it.", "mean_lines_of_the_clean_stack": [{"line": "O 1s", "layer": "amorphous HfO₂", "inner_atoms": 38, "of_which_a_hole_counts_in_the_mean": 3, "shift_eV": "the zero", "O 1s binding energy from the valence edge of amorphous HfO₂, eV": {"HSE06": 527.54, "r²SCAN": 528.27, "PBEsol": 528.68}, "standard_deviation_of_their_initial_state_shifts_in_PBEsol_eV": 0.28, "slope_of_the_layer's_initial_state_shifts_along_z_in_PBEsol_eV_per_nm": -0.24, "part of the line that is screening by the other layers, in the continuum model, eV": 0.06}, {"line": "Si 2p", "layer": "amorphous SiO₂", "inner_atoms": 16, "of_which_a_hole_counts_in_the_mean": 3, "shift_eV": "the zero", "Si 2p binding energy from the valence edge of amorphous HfO₂, eV": {"HSE06": 100.16, "r²SCAN": 100.88, "PBEsol": 100.97}, "standard_deviation_of_their_initial_state_shifts_in_PBEsol_eV": 0.2, "slope_of_the_layer's_initial_state_shifts_along_z_in_PBEsol_eV_per_nm": -0.17, "part of the line that is screening by the other layers, in the continuum model, eV": -0.11}, {"line": "O 1s", "layer": "amorphous SiO₂", "inner_atoms": 34, "of_which_a_hole_counts_in_the_mean": 3, "shift_eV": {"HSE06": 1.75, "r²SCAN": 1.81, "PBEsol": 1.71}, "O 1s binding energy from the valence edge of amorphous HfO₂, eV": {"HSE06": 529.28, "r²SCAN": 530.08, "PBEsol": 530.39}, "standard_deviation_of_their_initial_state_shifts_in_PBEsol_eV": 0.18, "slope_of_the_layer's_initial_state_shifts_along_z_in_PBEsol_eV_per_nm": -0.17, "part of the line that is screening by the other layers, in the continuum model, eV": -0.1}], "the_same_atoms_in_the_clean_stack": [{"atom": "O216", "place": "0.6 Å into the amorphous HfO₂ from interface 2", "bonds_angstrom": {"Si150": 1.588, "Hf28": 2.095}, "bond_angles_degrees": [127], "iao_charge": -0.91, "O 1s shift, eV": {"HSE06": 0.15, "r²SCAN": 0.19, "PBEsol": 0.11}, "parts_of_PBEsol's_shift_eV": {"initial_state": -0.51, "final_state": 0.62}}, {"atom": "Si150", "place": "0.8 Å into the amorphous SiO₂ from interface 2", "bonds_angstrom": {"O216": 1.588, "O96": 1.592, "O208": 1.624, "O62": 1.712}, "iao_charge": 1.74, "Si 2p shift, eV": {"HSE06": -0.38, "r²SCAN": -0.41, "PBEsol": -0.42}, "parts_of_PBEsol's_shift_eV": {"initial_state": -0.01, "final_state": -0.41}}, {"atom": "O62", "place": "1.4 Å into the amorphous SiO₂ from interface 2", "bonds_angstrom": {"Si132": 1.7, "Si150": 1.712, "Hf21": 2.329}, "bond_angles_degrees": [90, 122, 125], "iao_charge": -0.88, "O 1s shift, eV": {"HSE06": 2.16, "r²SCAN": 2.19, "PBEsol": 2.04}, "parts_of_PBEsol's_shift_eV": {"initial_state": 1.1, "final_state": 0.94}}], "with_the_defect": [{"charge": "+1", "net_spin_moment_mu_B": 0, "Fermi levels at which our DFT code's HSE06 has it lowest of the charges that stayed at the defect, in eV over the valence edge of amorphous HfO₂ where that layer comes nearest, in a gap of 5.55 eV": [0.0, 3.69], "place": "0.1 Å into the amorphous SiO₂ from interface 2", "new_bonds_angstrom": {"O216–H226": 1.01}, "atoms_with_a_hole": [{"atom": "O216", "which": "bonded to the added H", "place": "0.2 Å into the amorphous HfO₂ from interface 2", "bonds_angstrom": {"H226": 1.007, "Si150": 1.648, "Hf28": 2.242}, "bond_angles_degrees": [104, 108, 130], "iao_charge": -0.8, "O 1s shift, eV": {"HSE06": 2.68, "r²SCAN": 2.69, "PBEsol": 2.47}, "parts_of_PBEsol's_shift_eV": {"initial_state": 1.24, "final_state": 1.23}, "change_eV": {"HSE06": 2.54, "r²SCAN": 2.5, "PBEsol": 2.36}, "parts_of_PBEsol's_change_eV": {"initial_state": 1.76, "final_state": 0.6}, "size_check_eV": 0.04}, {"atom": "Si150", "which": "2.2 Å from the defect's centre", "place": "1.0 Å into the amorphous SiO₂ from interface 2", "bonds_angstrom": {"O96": 1.593, "O208": 1.599, "O216": 1.648, "O62": 1.671}, "iao_charge": 1.78, "Si 2p shift, eV": {"HSE06": 0.67, "r²SCAN": 0.61, "PBEsol": 0.54}, "parts_of_PBEsol's_shift_eV": {"initial_state": 0.89, "final_state": -0.35}, "change_eV": {"HSE06": 1.05, "r²SCAN": 1.02, "PBEsol": 0.96}, "parts_of_PBEsol's_change_eV": {"initial_state": 0.9, "final_state": 0.06}, "size_check_eV": 0.02}, {"atom": "O62", "which": "3.2 Å from the defect's centre", "place": "1.5 Å into the amorphous SiO₂ from interface 2", "bonds_angstrom": {"Si150": 1.671, "Si132": 1.711, "Hf21": 2.445}, "bond_angles_degrees": [91, 119, 126], "iao_charge": -0.88, "O 1s shift, eV": {"HSE06": 2.66, "r²SCAN": 2.67, "PBEsol": 2.49}, "parts_of_PBEsol's_shift_eV": {"initial_state": 1.53, "final_state": 0.96}, "change_eV": {"HSE06": 0.5, "r²SCAN": 0.49, "PBEsol": 0.45}, "parts_of_PBEsol's_change_eV": {"initial_state": 0.43, "final_state": 0.02}, "size_check_eV": -0.01}], "near_atoms_angstrom": {"H226": [0.0, 0.0, 0.0], "O216": [0.84, 0.45, 0.32], "O169": [-1.01, -0.83, -0.91], "Si150": [1.94, 0.41, -0.9], "O212": [-1.61, 0.45, 1.47], "Si127": [0.07, -1.8, -1.61], "O96": [1.47, -0.89, -1.7], "Hf28": [0.09, 2.21, 1.5], "Hf4": [-2.62, -0.98, 0.28], "O75": [-0.17, 2.85, -0.39], "O92": [0.61, 0.72, 2.91], "O157": [0.16, -3.05, -0.6], "O62": [2.07, 1.99, -1.43], "O213": [-3.15, 0.95, -0.52], "O208": [3.43, 0.35, -0.33], "O70": [-1.91, -2.45, 1.63], "Si132": [0.77, 3.08, -1.66]}, "PBEsol's initial-state changes of the near atoms' lines, with no hole, eV": {"O216 1s": 1.76, "O169 1s": 0.79, "Si150 2p": 0.9, "O212 1s": 0.3, "Si127 2p": 0.57, "O96 1s": 0.57, "Hf28 4f": 0.29, "Hf4 4f": 0.4, "O75 1s": 0.29, "O92 1s": 0.32, "O157 1s": 0.31, "O62 1s": 0.43, "O213 1s": 0.29, "O208 1s": 0.57, "O70 1s": 0.25, "Si132 2p": 0.3}}, {"charge": "−1", "net_spin_moment_mu_B": 0, "Fermi levels at which our DFT code's HSE06 has it lowest of the charges that stayed at the defect, in eV over the valence edge of amorphous HfO₂ where that layer comes nearest, in a gap of 5.55 eV": [3.7, 5.55], "place": "1.5 Å into the amorphous SiO₂ from interface 2", "new_bonds_angstrom": {"Hf22–O216": 2.26, "Si150–H226": 1.45}, "broken_bonds_angstrom": {"O62–Si150": 2.95}, "atoms_with_a_hole": [{"atom": "O216", "which": "2.6 Å from the defect's centre", "place": "1.0 Å into the amorphous HfO₂ from interface 2", "bonds_angstrom": {"Si150": 1.64, "Hf22": 2.256, "Hf28": 2.328}, "bond_angles_degrees": [103, 119, 136], "iao_charge": -0.89, "O 1s shift, eV": {"HSE06": 0.1, "r²SCAN": 0.15, "PBEsol": 0.09}, "parts_of_PBEsol's_shift_eV": {"initial_state": -0.34, "final_state": 0.43}, "change_eV": {"HSE06": -0.05, "r²SCAN": -0.04, "PBEsol": -0.02}, "parts_of_PBEsol's_change_eV": {"initial_state": 0.18, "final_state": -0.2}}, {"atom": "Si150", "which": "bonded to the added H", "place": "0.6 Å into the amorphous SiO₂ from interface 2", "bonds_angstrom": {"H226": 1.451, "O96": 1.628, "O208": 1.638, "O216": 1.64}, "iao_charge": 1.48, "Si 2p shift, eV": {"HSE06": -1.66, "r²SCAN": -1.67, "PBEsol": -1.61}, "parts_of_PBEsol's_shift_eV": {"initial_state": -1.11, "final_state": -0.5}, "change_eV": {"HSE06": -1.28, "r²SCAN": -1.26, "PBEsol": -1.19}, "parts_of_PBEsol's_change_eV": {"initial_state": -1.09, "final_state": -0.1}}, {"atom": "O62", "which": "2.4 Å from the defect's centre", "place": "1.5 Å into the amorphous SiO₂ from interface 2", "bonds_angstrom": {"Si132": 1.62, "Hf21": 1.976}, "bond_angles_degrees": [130], "iao_charge": -0.86, "O 1s shift, eV": {"HSE06": -0.36, "r²SCAN": -0.31, "PBEsol": -0.31}, "parts_of_PBEsol's_shift_eV": {"initial_state": -1.05, "final_state": 0.74}, "change_eV": {"HSE06": -2.52, "r²SCAN": -2.49, "PBEsol": -2.35}, "parts_of_PBEsol's_change_eV": {"initial_state": -2.15, "final_state": -0.2}}], "near_atoms_angstrom": {"H226": [0.0, 0.0, 0.0], "Si150": [0.72, -0.79, 0.98], "O62": [1.45, 1.9, 0.03], "O96": [0.42, -2.32, 0.51], "Si132": [-0.05, 2.49, -0.18], "O75": [-0.99, 2.03, 1.05], "O208": [2.31, -0.43, 1.03], "O216": [0.21, -0.51, 2.51], "O199": [-0.69, 2.01, -1.6], "O169": [-2.13, -1.58, 0.51], "Si127": [-1.1, -2.71, 0.02], "O159": [-1.77, -0.32, -2.46], "O158": [0.52, -1.39, -2.98], "Si133": [-1.73, 1.29, -2.61], "O117": [-1.18, -2.79, -1.6], "Si135": [-1.03, -1.72, -2.79], "Hf28": [-0.91, 1.47, 2.97]}, "PBEsol's initial-state changes of the near atoms' lines, with no hole, eV": {"Si150 2p": -1.09, "O62 1s": -2.15, "O96 1s": -0.65, "Si132 2p": -0.85, "O75 1s": -0.38, "O208 1s": -0.6, "O216 1s": 0.18, "O199 1s": -0.49, "O169 1s": -0.2, "Si127 2p": -0.37, "O159 1s": -0.24, "O158 1s": -0.12, "Si133 2p": -0.27, "O117 1s": -0.08, "Si135 2p": -0.11, "Hf28 4f": -0.08}}], "agreement_of_the_functionals_on_the_changes": {"margin": 0.1, "all methods": {"on_each_atom's_sign": {"agree": 5, "disagree": 0, "too_close_to_tell": 1}, "on_each_pair's_order": {"agree": 15, "disagree": 0}}, "r²SCAN against HSE06": {"on_each_atom's_sign": {"agree": 5, "disagree": 0, "too_close_to_tell": 1}, "on_each_pair's_order": {"agree": 15, "disagree": 0}, "mean_difference": -0.00333, "mean_absolute_difference_as_percent_of_the_mean_size": 1.8, "mean_absolute_difference_in_changes_between_atoms_as_percent_of_their_mean_size": 1.6}, "PBEsol against HSE06": {"on_each_atom's_sign": {"agree": 5, "disagree": 0, "too_close_to_tell": 1}, "on_each_pair's_order": {"agree": 15, "disagree": 0}, "mean_difference": -0.005, "mean_absolute_difference_as_percent_of_the_mean_size": 7.7, "mean_absolute_difference_in_changes_between_atoms_as_percent_of_their_mean_size": 7.2}}, "median minutes for one hole on 32 CPUs, with each functional starting from the last one's orbitals": {"PBEsol": 4.2, "r²SCAN": 4.1, "HSE06": 27.2}, "run_times": ["single points of the ground state in VASP, in PBEsol, then r²SCAN, then HSE06, 3 runs (225 to 226 atoms): 1,874 to 3,191 s each on 32 vCPUs (AMD EPYC).", "single points with a core hole in VASP, in PBEsol, then r²SCAN, then HSE06, 18 runs (225 to 226 atoms): 1,440 to 3,294 s each on 32 vCPUs (AMD EPYC, Intel Xeon)."]}